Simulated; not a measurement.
{"formula": "BiSbTe3", "space_group": "P2_1/m", "property": "surface energy and band edges", "of": {"face": "(1 0 -1)", "termination": "Te, with Te at 0.14 Å and Sb at 0.42 Å beneath it as cut"}, "method": {"name": "r²SCAN+rVV10 on a slab, with HSE06 for the band edges that are marked so", "program": "dft", "known_error": "In our tests on ten faces, ionisation energies were on average 0.4 eV off in HSE06 and 0.8 in r²SCAN, and up to 1.1 and 1.7 too low (MgO), and seven faces' affinities 0.3 and 0.4 eV off on average, and up to 0.9 and 1.2; the surface energy is untested."}, "notes": ["The cut breaks 3.8 Sb–Te (3.18 Å) bonds per nm², for the two new faces together.", "The slab is bare and stoichiometric. A learned potential (PET-OMat) chose its cut and starting positions, from which r²SCAN+rVV10 relaxed it, with its middle held. A reconstruction may have been missed.", "The remaining notes are on the crystal's structure and ground state.", "The ground state's two gaps alone don't show whether spin–orbit coupling has inverted the bands.", "Without spin–orbit coupling, the gap in r²SCAN+rVV10 of a compound of Pb, Bi or Po can be far wider than the real one, as it is in PbTe and Bi₂Te₃.", "With spin–orbit coupling a gap in r²SCAN+rVV10 is usually too narrow, unless the bands are inverted, so it needn't be nearer the real one than the gap without."], "caution": "Some of these results are doubtful; see the notes after them.", "structure": {"cell": {"a": 7.435, "b": 4.305, "c": 11.295, "beta": 100.95}, "sites": [["Bi", "2e", 0.1388, 0.25, 0.1425], ["Sb", "2e", 0.2649, 0.25, 0.5002], ["Te", "2e", 0.5365, 0.25, 0.3373], ["Te", "2e", 0.7418, 0.25, 0.0193], ["Te", "2e", 0.9635, 0.25, 0.6655]], "relaxed_in": "r²SCAN+rVV10", "starting_structure": "a calculated one from the Alexandria database", "slab": {"atoms": 30, "thickness_A": 20.1, "surface_cell": {"a": 4.3, "b": 12.29, "gamma": 90.0}}}, "values": {"surface_energy_J_per_m2": 0.21, "ionisation_energy_eV": 5.03, "electron_affinity_eV": 4.39, "ionisation_energy_hse06_eV": 5.13, "electron_affinity_hse06_eV": 4.33, "gap_at_face_eV": 0.64, "tensile_surface_stress_averaged_over_directions_N_per_m": 0.0, "outer_atoms_move_out_from_slab_middle_A": {"Te": 0.01}}, "ground_state": {"method": "r²SCAN+rVV10", "program": "dft", "energy_above_hull_meV_per_atom": 40, "magnetic_order": "none"}, "notes_on_the_results": {"notes": ["The values leave out spin–orbit coupling, which takes the crystal's gap from 0.64 to 0.22 eV, and can move both band edges. If it inverts the bands, the real face may have states that cross the gap.", "The remaining notes are on the crystal's structure and ground state.", "Another structure of this formula, one from the Materials Project in space group R3m, lies 34 meV per atom below the crystal."]}, "run_times": {"this_property": ["The learned potential PET-OMat, first guess at the structure, which DFT may not use (10 atoms): 7 s on 4 vCPUs (AMD EPYC).", "The learned potential PET-OMat, screening and relaxations of candidate slabs, 3 runs (at most 128 atoms): from 62 s (1 face) to 3.8 min (14 faces) on 16 vCPUs (AMD EPYC), summing to 6.9 min.", "r²SCAN+rVV10 relaxation in a fixed cell, 6 runs (12 k-points, cell with vacuum): from 35 s (20 atoms, 7 steps) to 1.8 min (50 atoms, 8 steps) on 16 vCPUs (AMD EPYC), summing to 6.0 min.", "r²SCAN+rVV10 single point, 15 runs: from 8 s (10 atoms, 126 k-points) to 2.2 min (60 atoms, 35 k-points, cell with vacuum) on 16 vCPUs (AMD EPYC), summing to 11 min.", "r²SCAN+rVV10 single point, 4 runs: from 19 s (10 atoms, 105 k-points) to 30 s (20 atoms, 8 k-points, cell with vacuum) on 4 vCPUs (AMD EPYC), summing to 96 s.", "r²SCAN+rVV10 single point with band energies, 3 runs (bands at 21 k-points, cell with vacuum): from 45 s (30 atoms, 21 k-points) to 2.0 min (50 atoms, 14 k-points) on 16 vCPUs (AMD EPYC), summing to 3.6 min.", "r²SCAN+rVV10 single point with band energies, 2 runs (10 atoms, bands at 1 k-point): 13 s (50 k-points) and 16 s (70 k-points) on 4 vCPUs (AMD EPYC).", "HSE06 single point with band energies (10 atoms, 50 k-points, bands at 8 k-points): 46 s on 16 vCPUs (AMD EPYC).", "HSE06 single point, 3 runs (cell with vacuum): from 17 min (20 atoms, 8 k-points) to 50 min (30 atoms, 4 k-points) on 16 vCPUs (AMD EPYC), summing to 86 min.", "Together these used 31 vCPU-hours.", "These runs were for 5 cuts of its faces together."]}}